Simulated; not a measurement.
{"formula": "Y3RuO7", "space_group": "C222_1", "property": "electronic permittivity and Born charges", "method": {"name": "HSE06 perturbation theory, with the ions held, on the structure from r²SCAN, in its magnetic order", "program": "dft", "known_error": "In our tests of HSE06 on 15 magnetic insulators, beside four in which it gave no value or didn't finish, the electronic permittivity was typically 6% from the measured one, and no crystal's mean error was much over 10%, except in two compounds of Eu, whose values were 20 and 51% too high, but no tested crystal had a moment on a 4d or 5d metal."}, "notes": ["The indices and the reflectance, at normal incidence, hold well below the gap and above the vibrations, and the polarisability is by Clausius and Mossotti's relation. A single permittivity is a mean over directions, and the single index and the reflectance follow from the mean electronic permittivity. The principal indices are listed lowest first, and the birefringence is their spread.", "Tensors have x along a and y in the plane of a and b, and a Born tensor is that of the atom at its site's listed position, with a row for each direction of the field. An element's sites are numbered in the structure's order.", "The structure's stability wasn't tested in HSE06.", "The remaining notes are on the crystal's structure and ground state.", "r²SCAN can choose the wrong magnetic order, or give one to a crystal that really has none."], "caution": "Some of these results are doubtful; see the notes after them.", "structure": {"cell": {"a": 7.414, "b": 10.412, "c": 7.361}, "sites": [["Y", "4a", 0.0211, 0, 0], ["Y", "8c", 0.2329, 0.2682, 0.7542], ["Ru", "4a", 0.5002, 0, 0], ["O", "4b", 0, 0.1301, 0.25], ["O", "4b", 0, 0.5664, 0.25], ["O", "4b", 0, 0.8622, 0.25], ["O", "8c", 0.1871, 0.3752, 0.0341], ["O", "8c", 0.2, 0.3773, 0.4739]], "relaxed_in": "r²SCAN", "starting_structure": "a calculated one from the Alexandria database"}, "values": {"electronic_permittivity": 4.98, "refractive_index": 2.23, "principal_refractive_indices": [2.221, 2.227, 2.247], "birefringence": 0.026, "reflectance_below_the_gap": 0.145, "electronic_polarisability_Å3_per_formula_unit": 19.3, "electronic_permittivity_tensor": [[5.05, 0, 0], [0, 4.96, 0], [0, 0, 4.93]], "born_charges_e": [{"site": "Y1", "mean": 3.86, "tensor": [[4.39, 0, 0], [0, 3.07, 0.07], [0, 0.04, 4.14]]}, {"site": "Y2", "mean": 4.13, "tensor": [[3.89, -0.71, -0.16], [-0.01, 4.86, 0.13], [-0.04, -0.04, 3.66]]}, {"site": "Ru", "mean": 6.54, "tensor": [[6.69, 0, 0], [0, 6.05, 0.28], [0, 1.84, 6.87]]}, {"site": "O1", "mean": -2.63, "tensor": [[-2.97, 0, 0.09], [0, -2.46, 0], [0.11, 0, -2.46]]}, {"site": "O2", "mean": -2.74, "tensor": [[-1.2, 0, 0.08], [0, -1.73, 0], [-0.02, 0, -5.28]]}, {"site": "O3", "mean": -2.75, "tensor": [[-3.04, 0, 0.11], [0, -2.82, 0], [0.08, 0, -2.37]]}, {"site": "O4", "mean": -2.63, "tensor": [[-2.8, 1.58, -0.16], [1.51, -3.04, 0.18], [-0.36, 0.32, -2.05]]}, {"site": "O5", "mean": -2.65, "tensor": [[-3.02, 1.31, 0.09], [1.2, -2.87, -0.1], [0.33, -0.29, -2.06]]}]}, "ground_state": {"method": "r²SCAN", "program": "dft", "energy_above_hull_meV_per_atom": 0, "magnetic_order": "antiferromagnetic"}, "notes_on_the_results": {"notes": ["Where the gap without exact exchange is narrow or closed, as it is here, HSE06's electronic permittivity can be far off.", "The remaining notes are on the crystal's structure and ground state.", "Without a U, the gap in r²SCAN of a compound with moments on an open d shell can be several times too narrow.", "The ground state leaves out spin–orbit coupling, which is strong on Ru, and can change or remove the moments, and with them the order and any gap."]}, "run_times": {"this_property": ["HSE06 single point (22 atoms, 36 k-points, spin-polarised): 1.7 min on 16 vCPUs (AMD EPYC).", "HSE06 DFPT permittivity and Born charges with their ground state (22 atoms, 36 k-points, spin-polarised): 46 min on 32 vCPUs (AMD EPYC).", "Together these used 25 vCPU-hours."]}}